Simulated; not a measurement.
{"material": "amorphous Si₀.₈Sc₀.₂O₁.₉ on GaN", "family": "amorphous insulators on GaN and silicon carbide", "design": {"channel": "GaN", "host": "Si", "guest": "Sc", "share": 0.2, "nitrogen": 0}, "what": "one cell of amorphous Si₀.₈Sc₀.₂O₁.₉", "formula": "Sc8O76Si32", "method": "Quenched from the melt with the learned potential PET-MAD, which also gave the vibrations, and relaxed with its cell in r²SCAN (our DFT code). The gap with vibrations is from one snapshot, so its difference from the gap at rest is noisy. A gap is at Γ. It passes over one filled level for every 20 anions, and up to as many empty ones that are spread over fewer than ten atoms. The optical permittivity is from r²SCAN in VASP.", "check_against_measurements": {"summary": "Barriers for holes were compared with 18 photoemission values from three groups, mostly of simple oxides on GaN. A change of insulator within one group's values was 0.63 eV off, against 1.03 eV for predicting no change, but among the metal oxides alone it was hardly better than predicting no change. Barriers for electrons failed the same check (1.6 eV off, no better than no change), and oxynitrides, the interface's own dipole and the other properties are unchecked.", "properties": {"barrier for holes": {"bar": "missed, with an error in a change of 0.63 eV, where 0.5 was allowed and predicting no change gives 1.03", "least_change_taken_as_resolved": "0.65 eV"}}, "failed": {"barrier for electrons": "an error in a change of 1.63 eV, against a bar of 0.50 and 1.60 for predicting no change"}}, "known_limit": "Against 12 measured cases on GaN and SiC, ten of this method's conduction edges were within about 0.8 eV, as often high as low. MgO's was about 3 eV too low, and that of an oxide of Al and Ti 1.5 eV too high. So a change in the barrier for electrons between insulators was no better than predicting none.", "caveats": ["By our own rule, a cell is partly crystallised if its cations' strongest Bragg peak is over half a perfect crystal's. Glassy ones have 0.15 to 0.4 of it, and some lie between.", "The hybrid's gaps of these glasses can miss those of real films by about 2 eV either way. Silica's is 9.9 eV against a measured 8.9 (Afanas'ev and Stesmans, 2000), and MgO's barriers on GaN are 2.3 eV for holes and 0.1 for electrons, against a measured 1.2 and 2.8 (Supardan and colleagues, 2019)."], "quench_ps": 13.8, "partly_crystallised": false, "density_g_cm3": 2.353, "optical_permittivity_zz": 2.332, "gap_ev": {"r2scan": 5.102, "hse06": 6.317, "dielectric_dependent_pbe0": 8.758, "dielectric_dependent_pbe0_with_vibrations": 8.776}, "cations": {"Sc": {"anions_around": 4.875, "median_bond_angstrom": 2.055}, "Si": {"anions_around": 4.0, "median_bond_angstrom": 1.621}}, "largest_force_left_ev_angstrom": 0.044, "structure_from_learned_potential": {"lattice_angstrom": [[12.167, 0.0, 0.0], [0.0, 12.167, 0.0], [0.0, 0.0, 12.167]], "sites_fractional": [["O", 0.029, 0.5651, 0.8445], ["O", 0.0659, 0.3781, 0.941], ["O", 0.7854, 0.3055, 0.7493], ["O", 0.9858, 0.4351, 0.5954], ["Si", 0.1123, 0.3968, 0.6027], ["O", 0.518, 0.2031, 0.4346], ["O", 0.1887, 0.9342, 0.611], ["Si", 0.1809, 0.9024, 0.1693], ["Si", 0.7993, 0.4971, 0.0217], ["Si", 0.6582, 0.8763, 0.1425], ["O", 0.3397, 0.8625, 0.4776], ["Sc", 0.9129, 0.6647, 0.8703], ["Si", 0.1286, 0.7236, 0.3184], ["O", 0.5928, 0.0075, 0.7801], ["Si", 0.0152, 0.0263, 0.3285], ["O", 0.4903, 0.6723, 0.6281], ["Si", 0.7442, 0.4313, 0.7812], ["Si", 0.5024, 0.6914, 0.234], ["Si", 0.1155, 0.2067, 0.1992], ["Si", 0.8601, 0.4622, 0.5699], ["O", 0.7872, 0.5008, 0.6763], ["O", 0.805, 0.3463, 0.5302], ["O", 0.8849, 0.4074, 0.0707], ["O", 0.8844, 0.9996, 0.3133], ["Si", 0.8814, 0.8064, 0.6378], ["Si", 0.1141, 0.4674, 0.8518], ["O", 0.2855, 0.9883, 0.1703], ["O", 0.8556, 0.5551, 0.4774], ["O", 0.3343, 0.6195, 0.4994], ["O", 0.9858, 0.0075, 0.9606], ["O", 0.3331, 0.5456, 0.7061], ["Sc", 0.2762, 0.1992, 0.615], ["O", 0.0395, 0.1536, 0.2957], ["O", 0.1818, 0.4743, 0.5173], ["O", 0.8232, 0.9145, 0.6844], ["O", 0.1226, 0.7927, 0.4353], ["Si", 0.544, 0.9545, 0.6703], ["Si", 0.9892, 0.3303, 0.0356], ["O", 0.048, 0.9934, 0.4529], ["O", 0.4244, 0.7899, 0.2822], ["O", 0.7803, 0.6809, 0.3249], ["O", 0.7924, 0.1406, 0.6121], ["O", 0.011, 0.8383, 0.6164], ["O", 0.145, 0.1286, 0.0903], ["O", 0.4692, 0.9922, 0.3675], ["Si", 0.2736, 0.1162, 0.1341], ["O", 0.4614, 0.6233, 0.1297], ["O", 0.9368, 0.217, 0.991], ["O", 0.1447, 0.882, 0.0446], ["O", 0.6115, 0.8417, 0.6466], ["O", 0.3472, 0.4637, 0.3598], ["O", 0.2087, 0.7906, 0.2338], ["Si", 0.3467, 0.4996, 0.831], ["Si", 0.0623, 0.8984, 0.941], ["O", 0.4836, 0.3498, 0.0448], ["O", 0.0204, 0.0588, 0.7098], ["Si", 0.8079, 0.9862, 0.2077], ["O", 0.0109, 0.7097, 0.2604], ["O", 0.2892, 0.7528, 0.6588], ["O", 0.5477, 0.0376, 0.5657], ["O", 0.5437, 0.805, 0.4525], ["Sc", 0.5096, 0.3055, 0.7672], ["Si", 0.4816, 0.4726, 0.3537], ["O", 0.9834, 0.7955, 0.9294], ["Sc", 0.8601, 0.0563, 0.7302], ["O", 0.078, 0.9538, 0.2379], ["O", 0.8027, 0.8599, 0.1485], ["O", 0.3812, 0.3716, 0.8252], ["O", 0.8703, 0.709, 0.7245], ["O", 0.6161, 0.4221, 0.8099], ["O", 0.4211, 0.2914, 0.6153], ["O", 0.1435, 0.274, 0.5692], ["O", 0.3422, 0.0987, 0.5086], ["O", 0.6743, 0.6572, 0.5246], ["Si", 0.7558, 0.2636, 0.6221], ["Si", 0.258, 0.5368, 0.4296], ["Si", 0.3146, 0.8724, 0.6079], ["Si", 0.4425, 0.8633, 0.3915], ["O", 0.8037, 0.4935, 0.8866], ["O", 0.5124, 0.186, 0.8882], ["Sc", 0.617, 0.328, 0.1481], ["Si", 0.8916, 0.0932, 0.9911], ["O", 0.1833, 0.6056, 0.3442], ["Sc", 0.6296, 0.0514, 0.9268], ["O", 0.6757, 0.9812, 0.2293], ["Si", 0.5819, 0.7423, 0.5633], ["O", 0.8421, 0.0738, 0.1146], ["O", 0.5283, 0.4213, 0.4696], ["O", 0.2363, 0.1012, 0.7371], ["Sc", 0.8673, 0.706, 0.1967], ["Si", 0.7884, 0.6683, 0.4558], ["O", 0.438, 0.5698, 0.8957], ["Si", 0.5202, 0.3012, 0.5254], ["O", 0.8381, 0.6209, 0.0496], ["O", 0.6104, 0.7628, 0.1889], ["O", 0.6771, 0.4642, 0.0668], ["O", 0.141, 0.4109, 0.7334], ["O", 0.5915, 0.1772, 0.0784], ["O", 0.6199, 0.9202, 0.026], ["O", 0.8459, 0.7746, 0.5116], ["Si", 0.0865, 0.8855, 0.5217], ["O", 0.1401, 0.9256, 0.8346], ["O", 0.5353, 0.3948, 0.2603], ["O", 0.2471, 0.2055, 0.235], ["Si", 0.4803, 0.2191, 0.0131], ["Si", 0.3613, 0.6448, 0.6262], ["Sc", 0.5093, 0.5181, 0.0219], ["O", 0.2317, 0.5093, 0.8977], ["O", 0.6206, 0.2825, 0.6156], ["O", 0.7941, 0.0814, 0.8992], ["Si", 0.4661, 0.0821, 0.4681], ["O", 0.3706, 0.156, 0.0544], ["O", 0.5224, 0.5992, 0.3312], ["O", 0.4104, 0.9272, 0.6799], ["O", 0.0555, 0.3144, 0.1517], ["Si", 0.1399, 0.014, 0.7352]]}, "structure_after_r2scan": {"lattice_angstrom": [[12.374, 0.1, 0.573], [0.1, 12.222, 0.012], [0.573, 0.012, 11.571]], "sites_fractional": [["O", 0.035, 0.5715, 0.809], ["O", 0.0317, 0.3913, 0.9361], ["O", 0.7606, 0.3195, 0.7522], ["O", 0.9872, 0.4246, 0.5809], ["Si", 0.112, 0.3846, 0.5863], ["O", 0.5163, 0.2036, 0.4394], ["O", 0.1855, 0.93, 0.612], ["Si", 0.1931, 0.9111, 0.168], ["Si", 0.7955, 0.4972, 0.0229], ["Si", 0.6735, 0.8661, 0.1449], ["O", 0.3508, 0.858, 0.4778], ["Sc", 0.9248, 0.664, 0.8805], ["Si", 0.1477, 0.7251, 0.3096], ["O", 0.5745, 0.9993, 0.7936], ["Si", 0.0054, 0.0179, 0.3364], ["O", 0.4866, 0.6652, 0.6061], ["Si", 0.7403, 0.4511, 0.7802], ["Si", 0.52, 0.6848, 0.2227], ["Si", 0.0939, 0.2083, 0.2008], ["Si", 0.8668, 0.4582, 0.5523], ["O", 0.7924, 0.5101, 0.6641], ["O", 0.8081, 0.345, 0.5212], ["O", 0.8455, 0.3814, 0.0715], ["O", 0.8801, 0.984, 0.3234], ["Si", 0.8807, 0.8016, 0.6445], ["Si", 0.103, 0.4663, 0.8397], ["O", 0.2846, 0.0057, 0.1718], ["O", 0.8629, 0.545, 0.4494], ["O", 0.3266, 0.6156, 0.4921], ["O", 0.9775, 0.991, 0.9855], ["O", 0.3312, 0.5407, 0.7055], ["Sc", 0.2683, 0.2001, 0.6322], ["O", 0.0173, 0.1463, 0.3015], ["O", 0.1852, 0.4614, 0.4965], ["O", 0.8155, 0.915, 0.6623], ["O", 0.1336, 0.7874, 0.4369], ["Si", 0.5307, 0.949, 0.6801], ["Si", 0.965, 0.3209, 0.0332], ["O", 0.0375, 0.9833, 0.464], ["O", 0.4456, 0.7918, 0.27], ["O", 0.8105, 0.6982, 0.3096], ["O", 0.7798, 0.1469, 0.6162], ["O", 0.0115, 0.8282, 0.6329], ["O", 0.1456, 0.1374, 0.0849], ["O", 0.4733, 0.997, 0.3633], ["Si", 0.2656, 0.1332, 0.1387], ["O", 0.4791, 0.6176, 0.1192], ["O", 0.9374, 0.2042, 0.98], ["O", 0.1618, 0.8902, 0.0391], ["O", 0.596, 0.834, 0.6519], ["O", 0.363, 0.4635, 0.3387], ["O", 0.2317, 0.8009, 0.2283], ["Si", 0.3322, 0.5191, 0.8442], ["Si", 0.0613, 0.8873, 0.9603], ["O", 0.5002, 0.3586, 0.0525], ["O", 0.0101, 0.0518, 0.7136], ["Si", 0.8046, 0.9802, 0.2191], ["O", 0.0377, 0.7158, 0.249], ["O", 0.2878, 0.7488, 0.6658], ["O", 0.5434, 0.033, 0.5699], ["O", 0.5582, 0.8122, 0.4403], ["Sc", 0.5117, 0.3281, 0.7764], ["Si", 0.4932, 0.4719, 0.3511], ["O", 0.9924, 0.7766, 0.9824], ["Sc", 0.8522, 0.0513, 0.7199], ["O", 0.0807, 0.9509, 0.2409], ["O", 0.815, 0.8647, 0.1375], ["O", 0.3966, 0.4041, 0.8644], ["O", 0.8543, 0.7254, 0.7556], ["O", 0.6122, 0.4608, 0.8227], ["O", 0.4151, 0.2896, 0.6387], ["O", 0.1458, 0.2607, 0.5571], ["O", 0.3434, 0.0982, 0.5238], ["O", 0.6863, 0.6646, 0.5148], ["Si", 0.7459, 0.2705, 0.621], ["Si", 0.2664, 0.5332, 0.4126], ["Si", 0.3125, 0.8692, 0.6139], ["Si", 0.4566, 0.8661, 0.3832], ["O", 0.8124, 0.4984, 0.8805], ["O", 0.5175, 0.2023, 0.8844], ["Sc", 0.6386, 0.3349, 0.1346], ["Si", 0.8853, 0.0844, 0.9966], ["O", 0.2001, 0.6051, 0.3256], ["Sc", 0.6273, 0.0505, 0.9351], ["O", 0.676, 0.9594, 0.25], ["Si", 0.5839, 0.7423, 0.5534], ["O", 0.8272, 0.082, 0.1301], ["O", 0.5098, 0.4252, 0.4817], ["O", 0.2137, 0.096, 0.7532], ["Sc", 0.9078, 0.7194, 0.1712], ["Si", 0.8061, 0.6667, 0.4434], ["O", 0.4016, 0.6061, 0.9055], ["Si", 0.5108, 0.3024, 0.5323], ["O", 0.8612, 0.6043, 0.0526], ["O", 0.635, 0.745, 0.1769], ["O", 0.6692, 0.486, 0.0617], ["O", 0.1395, 0.3963, 0.7224], ["O", 0.5931, 0.1768, 0.0749], ["O", 0.6319, 0.92, 0.0325], ["O", 0.8718, 0.7507, 0.5168], ["Si", 0.0875, 0.8778, 0.5283], ["O", 0.1182, 0.9052, 0.83], ["O", 0.5678, 0.387, 0.2718], ["O", 0.2171, 0.2187, 0.2437], ["Si", 0.4865, 0.231, 0.0205], ["Si", 0.3588, 0.6414, 0.6195], ["Sc", 0.507, 0.5208, 0.986], ["O", 0.209, 0.5018, 0.9001], ["O", 0.6143, 0.2943, 0.6136], ["O", 0.7962, 0.0705, 0.9018], ["Si", 0.4671, 0.0813, 0.4733], ["O", 0.3714, 0.1789, 0.066], ["O", 0.5333, 0.5974, 0.3295], ["O", 0.3973, 0.9254, 0.691], ["O", 0.0248, 0.3089, 0.1521], ["Si", 0.1256, 0.0061, 0.7393]]}, "run_times": ["r²SCAN and HSE06 on the channel's crystal in our DFT code (4 atoms): 11 s on 16 vCPUs (Intel Xeon).", "melt, quench and vibrations of the glass with PET-MAD, 6 runs (116 atoms): 1,742 to 3,213 s each on 4 vCPUs (AMD EPYC, Intel Xeon).", "r²SCAN relaxation of the glass in our DFT code, 6 runs (116 atoms): 104 to 599 s each on 16 vCPUs (AMD EPYC, Intel Xeon).", "levels of the glass in our DFT code, once with HSE06 and twice with dielectric-dependent PBE0, 6 runs (116 atoms): 260 to 508 s each on 16 vCPUs (AMD EPYC, Intel Xeon).", "melt and quench of the insulator on the channel with PET-MAD, 10 runs (293 atoms): 1,412 to 2,044 s each on 16 vCPUs (AMD EPYC).", "r²SCAN relaxation of the stack in our DFT code, 10 runs (383 atoms): 265 to 794 s each on 16 vCPUs (AMD EPYC, Intel Xeon)."]}